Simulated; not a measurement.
{"formula": "V4MoMn", "space_group": "P4/mmm", "property": "optical response and colour of a metal", "method": {"name": "r²SCAN", "program": "dft", "known_error": "In our tests on 21 metals, its reflectance near 633 nm missed the measured one by 4 percentage points in the median, but by 19 to 28 in copper, TiN and AuAl₂, and in an earlier test by 38 in VN."}, "notes": ["The spectrum is that of independent particles, without local fields or spin–orbit coupling. The free electrons' damping isn't calculated, but taken as 0.1 eV. The transitions between bands are smeared by 0.1 eV, and their lifetimes, which would smooth peaks and dips, are left out.", "A reflectance is a flat surface's at normal incidence, and the colour is that of its mirror reflection in daylight. They and ε are means over polarisations. The film is free-standing and has that mean ε, and the sunlight is AM1.5G. The sphere is far smaller than the wavelength, and a value for a range is a mean over photon energy. The dip is the lowest clear local minimum from 390 to 750 nm, and its place is only rough.", "These are the figures of the magnetic order that is given, and can change much with that order. The plasma energy and colour can be far off if the moments are false.", "The lowest plasmon is taken as the first energy at which ε₁ rises through zero with an ε₂ under 2, or under 5 if that zero is sharp. The strongest peak of energy loss can lie far higher. Over 8 eV ε₁ often grazes zero, so the plasmon can be many eV wide, and another zero could have counted. Its energy hasn't been tested against measurement.", "The remaining notes are on the crystal's structure and ground state.", "r²SCAN can give a metal moments that are too large, or that the real one lacks, and can choose the wrong order."], "structure": {"cell": {"a": 2.986, "c": 9.028}, "sites": [["V", "2g", 0, 0, 0.3391], ["V", "2h", 0.5, 0.5, 0.1701], ["Mo", "1a", 0, 0, 0], ["Mn", "1d", 0.5, 0.5, 0.5]], "relaxed_in": "r²SCAN", "starting_structure": "a calculated one from the Open Quantum Materials Database"}, "values": {"unscreened_plasma_energy_of_free_electrons_eV": 4.95, "least_unscreened_plasma_energy_over_polarisations_eV": 2.72, "polarisation_of_plasmon_and_onset": "across c", "lowest_plasmon_eV": 11.37, "interband_onset_eV": null, "reflectance_percent": {"450 nm": 54, "550 nm": 60, "633 nm": 61, "650 nm": 60}, "permittivity_at_633_nm": {"ε1": -0.08, "ε2": 31}, "dip_in_reflectance": {"wavelength_nm": 460, "reflectance_percent": 54}, "interband_ε2": {"0.5 eV": 105, "0.75 eV": 68, "1 eV": 32, "1.25 eV": 32, "1.5 eV": 37, "2 eV": 31, "3 eV": 24, "5 eV": 11}, "plasmonic_quality_−ε1/ε2_at_633_nm": 0.0, "colour_CIELAB": {"L*": 81, "a*": 0, "b*": 4, "C*": 4}, "sunlight_absorbed_by_an_opaque_piece_percent": 36, "daylight_through_a_10_nm_film_percent": 15, "width_of_hyperbolic_range_eV": 0.0, "absorption_of_a_small_sphere_in_water_um2_per_um3": {"400 to 700 nm": 10, "700 to 1350 nm": 4.0}, "mean_interband_ε2_from_800_to_2500_nm": 50}, "ground_state": {"method": "r²SCAN", "program": "dft", "energy_above_hull_meV_per_atom": 28, "magnetic_order": "antiferromagnetic"}, "notes_on_the_results": {"notes": ["The free electrons' plasma energy is 4.95 eV (5.7 across c and 2.7 along c). The plasmon is given for light polarised across c, where the crystal conducts best. That polarisation's ε₁ first rises through zero at 1.25 eV, but with an ε₂ of 32 that is too damped to count as a plasmon. The lowest zero that is sharp, or has little loss, is the plasmon at 11.37 eV.", "Up to 8 eV, the mean ε₂ of the transitions between bands has a local peak of 28 at 3.3 eV. For light polarised across c, the ε₂ of the transitions between bands is already over 1 at 0.3 eV, the lowest energy that is looked at, so no onset is given. A clear window, in which it stays under 1 just above the plasmon, is looked for only where the plasmon lies under 5 eV.", "At 633 nm, by axis, ε is −1.2 + 32i across c and 2.2 + 30i along c. Depending on the polarisation, it reflects 62% across c and 59% along c, a contrast of 3 points.", "The absorption of a small sphere of it in water has no strong, clear peak between 0.5 and 5 eV, but rises to 33 μm² per μm³ by 5 eV. The sphere's plasmon needs ε₁ near −3.5 and a small ε₂.", "From 1.90 eV to 2.58 eV, ε₁ is negative for one polarisation and positive for another, and that is the widest of several such stretches. But to count as hyperbolic it has to be larger in size than ε₂ in both, and no such range is 0.05 eV wide. Within that stretch it comes nearest at 2.08 eV, where ε is −3.5 + 30i across c and 2.6 + 29i along c."]}, "run_times": {"this_property": ["r²SCAN single point with independent-particle optics (12 atoms, 576 k-points, 111 empty bands, k·p interpolation between the k-points, spin-polarised): 50 min on 16 vCPUs (AMD EPYC)."]}}